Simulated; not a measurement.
{"formula": "AgRhF7", "space_group": "Pnma", "property": "lattice thermal conductivity", "of": {"temperature_K": 600}, "method": {"name": "the phonons' Boltzmann equation by relaxation times, with three-phonon and isotope scattering but none by spins, and wave-like tunnelling between branches, on forces from r²SCAN", "program": "The DFT code and phono3py 4.13, with our own scripts for the force constants", "known_error": "In our tests near 300 K, some in PBEsol, crystals that were too anharmonic for this method or had imaginary modes came out at 0.3 to 4 times the measured value."}, "notes": ["The crystal is taken as perfectly ordered, and any mixing of its elements on one kind of site, as in a solid solution, would usually lower the conductivity, and greatly if their masses differ widely.", "The forces are those of the antiferromagnetic state that was calculated, at 0 K. Heat that the spins carry is left out, and so is their scattering of phonons. That scattering would lower the lattice's part, above all where the spins are disordered. In our test at 300 K, MnF₂, MnO and MnTe, and NiO and Fe₂O₃ with a U, came out at 0.7 to 1.4 times their measured conductivities, but Cr₂O₃ at 3.4 times.", "An element's sites are numbered in the order in which the structure lists them.", "Wavevectors q are in the reciprocal axes of the conventional cell.", "The remaining notes are on the crystal's structure and ground state.", "r²SCAN can choose the wrong magnetic order, or give one to a crystal that really has none."], "caution": "Some of these results are doubtful; see the notes after them.", "values": {"conductivity_W_per_m_K": null}, "structure": {"cell": {"a": 7.724, "b": 7.001, "c": 10.174}, "sites": [["Ag", "4c", 0.1489, 0.25, 0.2435], ["Rh", "4c", 0.307, 0.25, 0.5587], ["F", "4c", 0.0259, 0.25, 0.0149], ["F", "4c", 0.0928, 0.25, 0.6306], ["F", "4c", 0.4014, 0.25, 0.1898], ["F", "8d", 0.1182, 0.5631, 0.1808], ["F", "8d", 0.2385, 0.066, 0.4343]], "relaxed_in": "r²SCAN", "starting_structure": "a guess, made by putting other elements into another crystal's structure, and relaxing or resizing it with learned potentials"}, "ground_state": {"method": "r²SCAN", "program": "dft", "energy_above_hull_meV_per_atom": 0, "magnetic_order": "antiferromagnetic"}, "notes_on_the_results": {"notes": ["The conductivity isn't settled, since the fitted force constants give imaginary phonons, among them one of 8i cm⁻¹ at q = (0, 0, 1/4) (in the Brillouin zone of Pnma), with 69% of its kinetic energy on F (18% on F2 and 18% on F4), 17% on Rh and 14% on Ag, which may be the fit's error or a real instability.", "With the imaginary modes simply left out, phono3py gives 0.62 W/(m K) at 600 K, as a mean over directions, with principal values from 0.46 to 0.90. That is by relaxation times and tunnelling, and without four-phonon scattering. It may be far off, and counts as no value. In our test in DFT, five real crystals with modes of up to 110i cm⁻¹ came out at 0.3 to 1.9 times their measured conductivities.", "Its harmonic spectrum, by frozen waves, leaves it unsettled whether any mode is imaginary. The lowest came out at 8i cm⁻¹ at q = (0, 0, 1/4).", "The remaining notes are on the crystal's structure and ground state.", "Without a U, the gap in r²SCAN of a compound with moments on an open d shell can be several times too narrow.", "The ground state leaves out spin–orbit coupling, which is strong on Rh, and can change or remove the moments, and with them the order and any gap."]}, "run_times": {"this_property": ["Drawing of randomly displaced supercells: 2 s on 4 vCPUs (AMD EPYC).", "r²SCAN single point, 44 runs (spin-polarised): from 1.9 min (108 atoms, 12 k-points) to 29 min (180 atoms, 20 k-points) on 16 vCPUs, summing to 7.2 h.", "PBEsol+U single point, 2 runs (36 atoms, 24 k-points, spin-polarised): 74 to 82 s each on 4 vCPUs (Intel Xeon).", "PBEsol+U single point, 2 runs (36 atoms, spin-polarised): 47 s (72 k-points) and 58 s (96 k-points) on 16 vCPUs (Intel Xeon).", "PBEsol+U search for the lowest filling of the orbitals (36 atoms, 4 k-points, spin-polarised, light settings): 6.0 min on 4 vCPUs (Intel Xeon).", "PBEsol+U relaxation (36 atoms, 36 k-points, spin-polarised, 7 steps): 58 s on 16 vCPUs (Intel Xeon).", "PBEsol+U single point with band energies, 2 runs (36 atoms, 72 k-points, spin-polarised): 58 s (bands at 73 k-points) and 86 s (bands at 13 k-points) on 16 vCPUs.", "PBEsol+U DFPT permittivity and Born charges with their ground state (36 atoms, 54 k-points, further k-points of its own for the field's response, spin-polarised): 6.0 min on 16 vCPUs (Intel Xeon).", "phono3py, harmonic phonons, after a fit of force constants to given forces (36 atoms, 125 q-points): 2.0 min on 16 vCPUs (AMD EPYC).", "phono3py, phonon Boltzmann transport by relaxation times with three-phonon scattering, after a fit of force constants to given forces (36 atoms, 125 q-points): 4.2 min on 16 vCPUs (AMD EPYC).", "Together these used 121 vCPU-hours."]}}